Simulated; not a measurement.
{"formula": "Cs2KAlBi2", "space_group": "Ibam", "property": "effective masses", "method": {"name": "r²SCAN+rVV10 without spin–orbit coupling or phonons, as the bare bands' conductivity masses, averaged over each edge's carriers at 300 K", "program": "The DFT code and BoltzTraP2 26.3.1"}, "notes": ["A carrier's mass is the harmonic mean over directions.", "The distance to the next band is the least at one k-point, among the states within 0.1 eV of the edge.", "Spin–orbit coupling on its heavy atoms can change the masses markedly.", "Coordinates of k are in the reciprocal axes of the conventional cell.", "The remaining notes are on the crystal's structure and ground state.", "The ground state's two gaps alone don't show whether spin–orbit coupling has inverted the bands.", "Without spin–orbit coupling, the gap in r²SCAN+rVV10 of a compound of Pb, Bi or Po can be far wider than the real one, as it is in PbTe and Bi₂Te₃.", "With spin–orbit coupling a gap in r²SCAN+rVV10 is usually too narrow, unless the bands are inverted, so it needn't be nearer the real one than the gap without."], "caution": "Some of these results are doubtful; see the notes after them.", "values": {"electron_mass_mₑ": 0.14, "electron_masses_by_direction_mₑ": {"along c": 0.13, "along a": 0.13, "along b": 0.17}, "electron_density_of_states_mass_mₑ": 0.13, "effective_density_of_conduction_states_at_300_K_per_cm3": 1.2e+18, "conduction_bottom_at": "Γ", "distance_to_the_next_conduction_band_eV": 0.69, "hole_mass_mₑ": 1.2, "hole_masses_by_direction_mₑ": {"along c": 0.66, "along a": 1.2, "along b": 4.5}, "hole_density_of_states_mass_mₑ": 1.7, "effective_density_of_valence_states_at_300_K_per_cm3": 5.7e+19, "valence_top_at": "near k = (0, 0.57, 0)", "distance_to_the_next_valence_band_eV": 0.08}, "structure": {"cell": {"a": 8.094, "b": 16.752, "c": 7.458}, "sites": [["Cs", "8j", 0.252, 0.3293, 0], ["K", "4a", 0, 0, 0.25], ["Al", "4b", 0.5, 0, 0.25], ["Bi", "8j", 0.1865, 0.5915, 0]], "relaxed_in": "r²SCAN+rVV10", "starting_structure": "a calculated one from the Alexandria database"}, "ground_state": {"method": "r²SCAN+rVV10", "program": "dft", "energy_above_hull_meV_per_atom": 0, "magnetic_order": "none"}, "notes_on_the_results": {"notes": ["Spin–orbit coupling may invert these bands, which would make these masses false."], "on_the_method": {"known_error": "Spin–orbit coupling takes much of this crystal's gap, so these masses can be far off, which our tests don't cover."}}, "run_times": {"this_property": ["r²SCAN+rVV10 single point with band energies, 6 runs (12 atoms, 48 k-points): from 8 s (bands at 26 k-points) to 36 s (bands at 252 k-points) on 16 vCPUs, summing to 2.6 min.", "r²SCAN+rVV10 single point with band energies (12 atoms, 48 k-points, bands at 1 k-point): 16 s on 4 vCPUs (Intel Xeon).", "BoltzTraP2, band interpolation and Boltzmann transport (12 atoms, 5 bands, 534 irreducible k-points): 10 s on 4 vCPUs (Intel Xeon).", "Together these used 43 vCPU-minutes."]}}